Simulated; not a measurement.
{"material": "amorphous SiO₂/largely crystalline HfO₂ with an oxide layer of 50% Cs and 50% Nb", "family": "dipole layers between amorphous silica and largely crystalline hafnia", "design": {"dopant": "Cs", "codopant": "Nb", "share": 50}, "added_cations_1e14_per_cm2": {"Cs": 3.63, "Nb": 3.63}, "method": "Learned potentials made this structure. NEP89 quenched the two films, and PET-MAD relaxed them, and then, with every mass set to 25 u, melted the middle of the stack at 5000 K, held it at 3200 K for 4.5 ps, cooled it to 1400 K in 9 ps and then to 100 K, and relaxed it. r²SCAN at 500 eV (PAW, Γ point, dipole correction) then relaxed it for up to 12 steps, towards 0.12 eV/Å. Atoms tagged 0 stayed where the potentials put them, and those tagged 2 moved as one body. The undoped stacks' and crystalline oxides' values were calculated beforehand in the DFT code, with the same PAW files. A threshold shift is the vacuum step of a blank, which is the same stack with a layer of HfO₂, less this stack's.", "check_against_measurements": "This method missed its check: for six elements, differences between mean shifts were 0.32 V off, where 0.25 was allowed and predicting no change gives 0.44. That supports a large change's direction, and not its size. The other quantities are unchecked. No measured shift was compared for Cs. No measured shift was compared for Nb.", "limits": "There is no silicon channel, gate metal or fixed charge, and the layer was put at the interface by hand. The potentials have no explicit long-range electrostatics. PET-MAD's energies favour large dipoles more than r²SCAN's do, so it probably exaggerates differences between layers. The slab's free faces can set its gap. The melt's height is fixed by an assumed volume for each oxide, which the added thickness mostly repeats.", "note": "This is one small glass. Its step scatters from glass to glass by 0.6 to 1.2 V, depending on the layer, so only the mean of many is a prediction. A state's shares are as the DFT code divides it among the atoms, and another division would give other shares.", "zero_of_the_shifts": "The blank only adds HfO₂ to HfO₂, which should shift nothing, yet its vacuum step lies 0.26 ± 0.05 V from that of the stack with no layer, for an unknown cause. So the zero of these shifts is unsure by about that much, and those from the blank were mostly more negative than the measured ones.", "threshold_shift_of_all_cells_V": {"mean": -1.12, "standard_error": 0.103, "cells": 126, "mean_from_the_stack_with_no_layer": -0.86}, "r2SCAN": {"vacuum_step_hafnia_less_silica_eV": 0.902, "slab_gap_eV": 3.238, "highest_filled_state_shares": {"Si": 0.0, "O": 0.94, "Hf": 0.05, "Nb": 0.01, "Cs": 0.0}, "lowest_empty_state_shares": {"Si": 0.29, "O": 0.66, "Hf": 0.0, "Nb": 0.03, "Cs": 0.02}, "threshold_shift_V": -2.735, "largest_force_left_eV_per_angstrom": 0.379, "dopants": {"Cs": {"effective_coordination_number": 7.76, "oxygen_bond_angstrom": 3.207, "share_of_its_oxygens_on_Si": 0.65, "share_of_its_oxygens_on_Hf": 0.35}, "Nb": {"effective_coordination_number": 4.96, "oxygen_bond_angstrom": 1.945, "share_of_its_oxygens_on_Si": 0.19, "share_of_its_oxygens_on_Hf": 0.81}}, "Si_O_Si_bridges": 45, "oxygens_on_one_Si": 6, "O_O_bonds": 0}, "structure_from_the_learned_potentials": {"cell_angstrom": [10.5, 10.5, 30.0], "elements": "Si O O O O Si O Si O O O O O O O O Si O O O O Si Si O Si Si Si Si O O O O O O O O O Si O O O Si Si O O O Si O Si Si Si Si O O Si O O O O O O O Si Si O O Si Si O Si O O Hf O O O Hf O O Hf O Hf Hf Hf O O O Hf Hf Hf O O O O O O O O O O O Hf O Hf Hf O O O Hf Hf O Hf O Hf O O O O O Hf Hf O O O O O Hf O O O O Hf Hf O Hf O O O O O O O Hf Hf Nb Nb Nb O O O O O O O O O O Cs Nb O Cs Cs O Cs", "tags": "11111001100110100000000001110111011111111100100110011011011010110000000121211111112121121212121212212222112111111121222221222111221221112222122211111111111111111111", "positions_angstrom": [[1.625, 9.55, 11.296], [6.201, 3.908, 11.511], [0.697, 1.647, 16.024], [0.198, 9.401, 12.062], [4.176, 0.167, 10.323], [8.188, 0.898, 6.75], [1.486, 5.811, 5.101], [4.162, 0.321, 12.004], [0.357, 6.351, 11.649], [5.612, 6.841, 7.098], [10.018, 4.666, 8.361], [8.226, 3.398, 9.807], [8.887, 7.552, 12.723], [2.063, 1.444, 7.721], [8.695, 9.001, 10.42], [3.98, 1.221, 5.773], [5.26, 0.381, 6.344], [0.76, 6.857, 7.417], [5.217, 0.581, 7.944], [10.128, 4.132, 5.854], [8.543, 2.496, 7.077], [6.962, 6.324, 7.896], [1.515, 7.2, 6.011], [6.756, 0.891, 5.938], [4.861, 9.972, 9.052], [1.901, 6.441, 11.093], [9.456, 2.434, 10.317], [1.324, 3.057, 15.48], [9.312, 0.175, 5.776], [5.29, 3.668, 14.105], [8.228, 5.642, 11.191], [2.184, 8.076, 10.959], [3.102, 7.544, 6.224], [6.839, 1.812, 13.047], [4.409, 1.977, 12.182], [2.561, 10.432, 12.281], [6.252, 9.367, 9.65], [9.404, 6.07, 12.231], [1.482, 10.404, 9.934], [10.363, 1.766, 9.145], [6.539, 5.424, 9.25], [5.657, 2.872, 12.734], [1.259, 4.335, 5.815], [4.125, 8.691, 8.359], [1.704, 5.766, 9.591], [7.865, 5.227, 7.031], [2.407, 1.551, 6.091], [8.342, 10.078, 12.947], [9.128, 9.005, 11.997], [0.943, 5.465, 8.238], [9.067, 4.085, 7.11], [7.75, 9.154, 9.1], [5.078, 9.928, 12.883], [0.387, 9.993, 7.64], [8.265, 1.179, 12.691], [9.523, 4.825, 13.282], [1.448, 0.438, 5.395], [8.656, 1.276, 11.113], [3.046, 5.711, 11.837], [7.754, 7.709, 8.329], [10.413, 3.208, 11.396], [8.077, 10.421, 8.095], [7.288, 4.564, 10.449], [10.241, 3.363, 13.035], [0.643, 8.482, 5.458], [5.111, 9.277, 6.019], [0.287, 9.986, 6.017], [4.492, 8.036, 6.902], [2.027, 2.975, 5.357], [0.948, 0.635, 8.642], [1.867, 4.512, 7.318], [1.111, 3.227, 13.857], [8.477, 9.697, 23.36], [9.207, 10.035, 16.337], [4.596, 9.69, 24.846], [6.327, 1.219, 19.453], [10.021, 0.908, 20.686], [3.214, 4.48, 19.135], [10.006, 7.596, 19.44], [0.645, 7.762, 20.996], [2.477, 7.785, 19.803], [4.677, 8.089, 20.789], [0.643, 0.936, 24.457], [9.44, 8.547, 17.798], [7.362, 0.948, 23.077], [8.408, 5.851, 21.154], [3.735, 6.252, 21.368], [5.894, 0.943, 24.471], [3.354, 6.532, 18.1], [3.234, 6.181, 23.366], [9.561, 6.873, 16.697], [1.788, 9.683, 24.885], [7.546, 8.142, 18.361], [4.597, 6.185, 24.848], [0.761, 5.851, 21.161], [1.789, 6.181, 24.885], [0.916, 9.84, 20.435], [7.042, 6.197, 24.899], [1.792, 2.682, 24.884], [0.563, 4.169, 18.975], [4.647, 4.441, 22.883], [0.645, 7.934, 24.462], [4.643, 0.938, 22.885], [0.644, 4.434, 24.46], [2.01, 2.78, 19.541], [3.364, 9.698, 21.298], [4.6, 2.693, 24.84], [3.199, 8.458, 17.473], [6.731, 2.893, 18.264], [7.274, 6.268, 19.5], [6.331, 4.275, 19.743], [4.627, 0.71, 20.651], [5.068, 2.418, 17.206], [9.886, 4.422, 20.713], [9.89, 0.948, 22.873], [3.736, 2.699, 21.023], [9.894, 7.942, 22.878], [4.647, 7.933, 22.888], [9.847, 9.697, 24.831], [5.893, 4.443, 24.473], [8.48, 6.197, 23.366], [1.461, 6.234, 17.577], [7.365, 7.945, 23.08], [7.043, 2.694, 24.893], [7.039, 9.694, 24.89], [8.665, 9.892, 21.259], [4.522, 4.602, 20.633], [4.772, 9.504, 19.256], [2.116, 0.933, 23.069], [9.848, 6.191, 24.839], [8.824, 2.638, 21.084], [8.478, 2.698, 23.362], [3.233, 9.684, 23.368], [6.686, 7.774, 20.655], [7.195, 9.681, 19.881], [5.083, 6.462, 19.26], [9.891, 4.445, 22.877], [2.12, 7.932, 23.076], [7.364, 4.45, 23.082], [2.116, 4.433, 23.071], [0.905, 2.637, 21.107], [9.85, 2.693, 24.833], [5.896, 7.941, 24.475], [3.232, 2.685, 23.362], [9.842, 1.028, 17.285], [4.816, 3.922, 16.013], [10.364, 5.336, 17.507], [6.461, 4.377, 16.799], [0.383, 1.599, 18.83], [0.872, 9.635, 17.776], [4.104, 5.596, 16.472], [2.983, 0.925, 19.163], [9.318, 2.104, 13.51], [8.956, 10.489, 18.898], [2.864, 3.25, 15.855], [8.778, 5.044, 18.71], [0.249, 4.148, 16.11], [1.44, 8.682, 14.974], [2.389, 9.565, 18.911], [5.942, 9.914, 21.42], [3.658, 3.494, 9.694], [5.672, 10.022, 16.05], [8.396, 2.199, 17.334], [5.421, 7.157, 12.388]]}, "structure_after_r2SCAN": {"cell_angstrom": [10.5, 10.5, 30.0], "elements": "Si O O O O Si O Si O O O O O O O O Si O O O O Si Si O Si Si Si Si O O O O O O O O O Si O O O Si Si O O O Si O Si Si Si Si O O Si O O O O O O O Si Si O O Si Si O Si O O Hf O O O Hf O O Hf O Hf Hf Hf O O O Hf Hf Hf O O O O O O O O O O O Hf O Hf Hf O O O Hf Hf O Hf O Hf O O O O O Hf Hf O O O O O Hf O O O O Hf Hf O Hf O O O O O O O Hf Hf Nb Nb Nb O O O O O O O O O O Cs Nb O Cs Cs O Cs", "tags": "11111001100110100000000001110111011111111100100110011011011010110000000121211111112121121212121212212222112111111121222221222111221221112222122211111111111111111111", "positions_angstrom": [[1.601, 9.56, 11.283], [6.072, 3.703, 11.257], [1.049, 1.579, 15.454], [0.199, 9.362, 12.059], [4.144, 0.132, 10.311], [8.188, 0.898, 6.75], [1.486, 5.811, 5.101], [4.202, 0.147, 11.991], [0.074, 6.482, 11.198], [5.612, 6.841, 7.098], [10.018, 4.666, 8.361], [8.192, 3.398, 9.679], [8.806, 7.54, 12.669], [2.063, 1.444, 7.721], [8.716, 9.013, 10.392], [3.98, 1.221, 5.773], [5.26, 0.381, 6.344], [0.76, 6.857, 7.417], [5.217, 0.581, 7.944], [10.128, 4.132, 5.854], [8.543, 2.496, 7.077], [6.962, 6.324, 7.896], [1.515, 7.2, 6.011], [6.756, 0.891, 5.938], [4.861, 9.972, 9.052], [1.716, 6.528, 11.011], [9.44, 2.46, 10.178], [1.607, 3.044, 15.048], [9.312, 0.175, 5.776], [5.439, 3.733, 13.832], [8.019, 5.518, 11.283], [2.096, 8.117, 10.78], [3.102, 7.544, 6.224], [6.959, 1.797, 12.953], [4.473, 1.773, 12.27], [2.597, 10.332, 12.291], [6.257, 9.383, 9.641], [9.309, 6.084, 12.104], [1.444, 10.534, 10.001], [10.342, 1.789, 9.01], [6.499, 5.423, 9.204], [5.724, 2.756, 12.595], [1.259, 4.335, 5.815], [4.125, 8.691, 8.359], [1.793, 5.763, 9.544], [7.865, 5.227, 7.031], [2.407, 1.551, 6.091], [8.39, 10.113, 12.889], [9.126, 8.99, 11.976], [0.943, 5.465, 8.238], [9.067, 4.085, 7.11], [7.749, 9.156, 9.099], [5.129, 9.671, 12.756], [0.387, 9.993, 7.64], [8.397, 1.201, 12.605], [9.719, 4.893, 13.136], [1.448, 0.438, 5.395], [8.72, 1.285, 11.011], [2.629, 5.838, 12.07], [7.754, 7.709, 8.329], [10.422, 3.289, 11.18], [8.077, 10.421, 8.095], [7.191, 4.492, 10.355], [10.382, 3.425, 12.833], [0.643, 8.482, 5.458], [5.111, 9.277, 6.019], [0.287, 9.986, 6.017], [4.492, 8.036, 6.902], [2.027, 2.975, 5.357], [0.948, 0.635, 8.642], [1.867, 4.512, 7.318], [1.367, 3.242, 13.414], [8.818, 9.672, 22.744], [9.549, 9.991, 15.737], [4.937, 9.666, 24.23], [6.715, 1.174, 18.905], [10.381, 0.897, 20.079], [3.608, 4.448, 18.485], [10.467, 7.384, 18.699], [0.941, 7.707, 20.386], [2.793, 7.747, 19.222], [5.028, 8.071, 20.193], [0.983, 0.911, 23.841], [9.811, 8.521, 17.183], [7.703, 0.924, 22.461], [8.796, 5.88, 20.539], [4.07, 6.228, 20.744], [6.235, 0.918, 23.855], [3.637, 6.524, 17.611], [3.575, 6.156, 22.75], [9.878, 6.858, 16.058], [2.128, 9.658, 24.269], [7.94, 8.126, 17.798], [4.937, 6.16, 24.232], [1.137, 5.836, 20.629], [2.13, 6.156, 24.269], [1.234, 9.789, 19.822], [7.383, 6.172, 24.283], [2.132, 2.657, 24.268], [0.933, 4.232, 18.438], [4.987, 4.416, 22.267], [0.986, 7.909, 23.846], [4.984, 0.914, 22.269], [0.984, 4.409, 23.844], [2.35, 2.774, 18.928], [3.688, 9.684, 20.673], [4.94, 2.668, 24.224], [3.515, 8.42, 16.903], [7.161, 2.904, 17.809], [7.601, 6.253, 18.909], [6.696, 4.266, 19.275], [4.961, 0.699, 20.048], [5.391, 2.461, 16.9], [10.239, 4.412, 20.135], [10.23, 0.923, 22.257], [4.061, 2.682, 20.413], [10.235, 7.917, 22.262], [4.988, 7.908, 22.272], [10.188, 9.672, 24.215], [6.234, 4.418, 23.857], [8.821, 6.172, 22.75], [1.829, 6.149, 16.869], [7.706, 7.92, 22.464], [7.383, 2.67, 24.277], [7.38, 9.67, 24.274], [9.032, 9.846, 20.647], [4.866, 4.575, 20.057], [5.046, 9.491, 18.643], [2.457, 0.909, 22.453], [10.189, 6.167, 24.223], [9.166, 2.619, 20.421], [8.819, 2.673, 22.746], [3.573, 9.66, 22.752], [7.028, 7.756, 20.057], [7.564, 9.663, 19.307], [5.439, 6.442, 18.666], [10.232, 4.42, 22.261], [2.461, 7.907, 22.46], [7.705, 4.425, 22.466], [2.457, 4.408, 22.455], [1.26, 2.601, 20.502], [10.191, 2.668, 24.217], [6.236, 7.916, 23.859], [3.573, 2.66, 22.746], [10.169, 0.987, 16.691], [5.07, 3.963, 15.745], [10.66, 5.368, 16.982], [6.766, 4.425, 16.404], [0.707, 1.62, 18.225], [1.211, 9.626, 17.189], [4.463, 5.723, 15.925], [3.304, 0.917, 18.564], [9.462, 2.176, 13.344], [9.323, 10.452, 18.292], [3.109, 3.306, 15.506], [9.056, 4.935, 18.12], [0.464, 4.068, 15.652], [1.885, 8.074, 14.538], [2.734, 9.55, 18.345], [6.259, 9.871, 20.797], [2.987, 3.242, 10.303], [5.992, 10.027, 15.724], [8.701, 2.138, 16.724], [5.307, 6.8, 12.878]]}, "run_times": ["melt and quench of 2 cells with the learned potential PET-MAD, 64 runs (164 atoms): 2,175 to 7,073 s each on 4 vCPUs (AMD EPYC, Intel Xeon).", "r²SCAN relaxation, 127 runs (164 atoms): 113 to 1,420 s each on 16 vCPUs (AMD EPYC, Intel Xeon).", "HSE06 single point, 4 runs (164 atoms): 481 to 994 s each on 16 vCPUs (AMD EPYC, Intel Xeon)."]}